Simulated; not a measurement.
{"material": "monolayer WS₂ on Hf(10-10)", "family": "contacts to monolayer semiconductors", "design": {"channel": "WS2", "contact": "Hf", "face": "(10-10)"}, "system": "monolayer WS₂ on Hf(10-10)", "channel": "WS₂", "contact": "Hf", "contact_structure": "hcp", "contact_face": "(10-10)", "method": "One unstrained sheet on a slab of the contact, relaxed in r²SCAN+rVV10 by our DFT code, with 0.1 eV of Gaussian smearing, from a structure that the learned potential PET-MAD had chosen and relaxed. The free sheet's HSE06 band edges, with spin–orbit shifts from r²SCAN in VASP, are placed by the electrostatic potential at the sheet's innermost atoms. The values are the cells' weighted mean.", "check_against_measurements": {"summary": "Against published spectra of 18 monolayers on clean conductors (such as those of Bruix et al.), hole barriers were 0.20 eV off (root mean square, and 0.64 at worst), and the change from one channel to another 0.13 eV off, while three monolayer transistors' electron barriers (Xing et al. and Liu et al.) were 0.16 to 0.63 eV under the calculated ones. The change from one contact to another is much less sure: in those spectra it was 0.23 eV off, no better than predicting no change (0.20), and in devices, mostly of thicker flakes that were calculated as one sheet, it was 0.34 eV off against 0.42, a gain that rests on one laboratory's series, with only 5 of 14 large calculated changes measured at half their size or more. One more measured contact gave no result, as its relaxation didn't settle. A later comparison, with one spectrum each of MoSSe, WSSe, PtTe₂, phosphorene, arsenene and PbI₂ (such as that of Sakano et al.), was worse: their hole barriers were 0.38 eV off (0.73 for phosphorene), and a change of channel 0.41 eV, against 0.73 for predicting none. Beyond those, only the dichalcogenides of Mo and W, PtSe₂, InSe and GaSe were compared. The other properties, the metallic compounds and most of the other contacts weren't.", "properties": {"electron barrier": {"bar": "missed, with an error of 0.23 eV in a change of contact in spectra, against 0.20 for predicting no change, though it met the bar in devices and, over all the spectra, for a change of channel", "least_change_taken_as_resolved": "0.45 eV"}, "hole barrier": {"bar": "missed, with an error of 0.23 eV in a change of contact in spectra, against 0.20 for predicting no change, though it met the bar in devices and, over all the spectra, for a change of channel", "least_change_taken_as_resolved": "0.45 eV"}}, "failed": {"a barrier's change between two contacts, against spectra": "an error in a change of 0.23 eV, against a bar of 0.40 and 0.20 for predicting no change, though it beat that against devices"}}, "limits": "This is an ideal, clean and static contact to an undoped sheet, unlike a metal that is evaporated straight onto one. The free sheet's edges are moved rigidly, which leaves out the contact's screening of the gap and the mixing of their states. Barriers read from transistors can be far lower. Only pure Fe, Co and Ni have spin, and no charge density wave is looked for, though a contact's free top layer can relax into one. The sheet can shift one thin slab's work function by up to about 0.3 eV.", "caution": "Some of these results are doubtful; see the notes after them.", "definitions": "The electron barrier is the sheet's conduction edge less the Fermi level, and the hole barrier the Fermi level less its valence edge. The spacing is between the two facing planes of atoms. The work of separation parts the two without letting either relax.", "free_sheet": {"structure": "2H", "lattice_A": [3.17, 3.17], "ionisation_energy_eV": 5.89, "electron_affinity_eV": 3.823}, "values": {"electron_barrier_eV": 1.221, "hole_barrier_eV": 0.845, "work_function_of_slab_underside_eV": 3.893, "vacuum_level_change_on_adding_sheet_eV": 1.058, "rigid_work_of_separation_J_per_m2": 5.793, "spacing_between_outer_planes_A": 1.461}, "cells": [{"contact_thickness": "8 planes", "contact_strains": [0.0215, -0.0427], "area_A2": 78.3, "weight": 0.5, "values": {"electron_barrier_eV": 1.219, "hole_barrier_eV": 0.847, "work_function_of_slab_underside_eV": 3.871, "vacuum_level_change_on_adding_sheet_eV": 1.077, "rigid_work_of_separation_J_per_m2": 5.776, "spacing_between_outer_planes_A": 1.464}, "largest_force_eV_per_A": 0.038, "structure_from_learned_potential": {"cell_A": [[3.17, 0.0, 0.0], [-1.585, 24.704, 0.0], [0.0, 0.0, 29.088]], "symbols": ["W", "S", "S", "W", "S", "S", "W", "S", "S", "W", "S", "S", "W", "S", "S", "W", "S", "S", "W", "S", "S", "W", "S", "S", "W", "S", "S", "Hf", "Hf", "Hf", "Hf", "Hf", "Hf", "Hf", "Hf", "Hf", "Hf", "Hf", "Hf", "Hf", "Hf", "Hf", "Hf", "Hf", "Hf", "Hf", "Hf", "Hf", "Hf", "Hf", "Hf", "Hf", "Hf", "Hf", "Hf", "Hf", "Hf", "Hf", "Hf", "Hf", "Hf", "Hf", "Hf", "Hf", "Hf", "Hf", "Hf"], "positions_A": [[0.896, 18.358, 20.484], [0.871, 20.457, 21.636], [0.774, 19.798, 18.584], [2.448, 21.084, 19.948], [2.707, 23.17, 21.165], [2.789, 22.943, 18.094], [1.179, 24.129, 19.628], [1.138, 25.909, 21.27], [1.138, 26.035, 18.083], [2.719, 26.815, 19.722], [2.71, 28.741, 21.176], [2.726, 28.688, 18.097], [1.115, 29.742, 19.652], [1.064, 31.47, 21.249], [1.062, 31.699, 17.899], [2.632, 32.37, 19.72], [2.587, 34.126, 21.455], [2.568, 34.494, 18.484], [0.991, 35.373, 20.118], [0.99, 36.876, 21.93], [0.815, 37.164, 17.162], [2.566, 37.774, 20.433], [2.513, 39.567, 22.011], [2.48, 39.643, 18.862], [0.916, 40.585, 20.501], [0.903, 42.365, 22.088], [0.631, 42.082, 17.071], [-1.07, 19.765, 16.468], [-0.845, 14.913, 16.611], [-0.636, 10.006, 16.431], [-0.424, 4.92, 16.343], [-0.148, -0.38, 16.365], [0.613, 17.295, 15.141], [0.818, 12.416, 15.205], [1.078, 7.421, 15.368], [1.234, 2.366, 15.397], [0.07, 22.155, 15.143], [0.317, 19.763, 13.621], [0.634, 14.822, 13.621], [0.951, 9.882, 13.621], [1.268, 4.941, 13.621], [1.585, 0.0, 13.621], [2.06, 17.293, 12.507], [2.377, 12.352, 12.507], [2.694, 7.411, 12.507], [3.011, 2.47, 12.507], [1.743, 22.234, 12.507], [-1.268, 19.763, 10.767], [-0.951, 14.822, 10.767], [-0.634, 9.882, 10.767], [-0.317, 4.941, 10.767], [0.0, 0.0, 10.767], [0.475, 17.293, 9.696], [0.792, 12.352, 9.696], [1.109, 7.411, 9.696], [1.426, 2.47, 9.696], [0.158, 22.234, 9.696], [0.317, 19.763, 7.976], [0.634, 14.822, 7.976], [0.951, 9.882, 7.976], [1.268, 4.941, 7.976], [1.585, 0.0, 7.976], [-1.109, 17.293, 7.0], [-0.792, 12.352, 7.0], [-0.475, 7.411, 7.0], [-0.158, 2.47, 7.0], [-1.426, 22.234, 7.0]]}, "structure_after_dft": {"cell_A": [[3.17, 0.0, 0.0], [-1.585, 24.704, 0.0], [0.0, 0.0, 29.088]], "symbols": ["W", "S", "S", "W", "S", "S", "W", "S", "S", "W", "S", "S", "W", "S", "S", "W", "S", "S", "W", "S", "S", "W", "S", "S", "W", "S", "S", "Hf", "Hf", "Hf", "Hf", "Hf", "Hf", "Hf", "Hf", "Hf", "Hf", "Hf", "Hf", "Hf", "Hf", "Hf", "Hf", "Hf", "Hf", "Hf", "Hf", "Hf", "Hf", "Hf", "Hf", "Hf", "Hf", "Hf", "Hf", "Hf", "Hf", "Hf", "Hf", "Hf", "Hf", "Hf", "Hf", "Hf", "Hf", "Hf", "Hf"], "positions_A": [[0.871, 18.249, 20.513], [0.863, 20.392, 21.599], [0.781, 19.628, 18.596], [2.434, 20.943, 19.894], [2.739, 23.129, 20.87], [2.89, 22.765, 17.75], [1.21, 24.105, 19.326], [1.123, 25.847, 20.988], [1.149, 26.138, 17.825], [2.704, 26.88, 19.53], [2.665, 28.647, 21.205], [2.685, 28.951, 18.109], [1.081, 29.803, 19.812], [1.004, 31.399, 21.54], [1.067, 32.154, 17.12], [2.583, 32.303, 20.055], [2.554, 34.024, 21.768], [2.572, 34.373, 18.722], [0.974, 35.197, 20.372], [0.907, 36.838, 22.074], [0.834, 37.09, 17.138], [2.486, 37.654, 20.519], [2.45, 39.521, 22.014], [2.436, 39.466, 18.885], [0.851, 40.513, 20.478], [0.875, 42.283, 22.122], [0.662, 42.023, 17.096], [-0.958, 19.757, 16.549], [-0.836, 14.856, 16.649], [-0.629, 9.945, 16.567], [-0.455, 5.051, 16.252], [-0.144, -0.42, 16.241], [0.637, 17.288, 15.174], [0.831, 12.386, 15.198], [1.071, 7.478, 15.167], [1.064, 2.421, 15.705], [0.05, 22.146, 15.107], [0.317, 19.763, 13.597], [0.634, 14.822, 13.597], [0.951, 9.882, 13.597], [1.268, 4.941, 13.597], [1.585, 0.0, 13.597], [2.06, 17.293, 12.515], [2.377, 12.352, 12.515], [2.694, 7.411, 12.515], [3.011, 2.47, 12.515], [1.743, 22.234, 12.515], [-1.268, 19.763, 10.772], [-0.951, 14.822, 10.772], [-0.634, 9.882, 10.772], [-0.317, 4.941, 10.772], [0.0, 0.0, 10.772], [0.475, 17.293, 9.756], [0.792, 12.352, 9.756], [1.109, 7.411, 9.756], [1.426, 2.47, 9.756], [0.158, 22.234, 9.756], [0.317, 19.763, 8.006], [0.634, 14.822, 8.006], [0.951, 9.882, 8.006], [1.268, 4.941, 8.006], [1.585, 0.0, 8.006], [-1.109, 17.293, 7.076], [-0.792, 12.352, 7.076], [-0.475, 7.411, 7.076], [-0.158, 2.47, 7.076], [-1.426, 22.234, 7.076]]}}, {"contact_thickness": "10 planes", "contact_strains": [0.0215, -0.0427], "area_A2": 78.3, "weight": 0.5, "values": {"electron_barrier_eV": 1.223, "hole_barrier_eV": 0.843, "work_function_of_slab_underside_eV": 3.914, "vacuum_level_change_on_adding_sheet_eV": 1.039, "rigid_work_of_separation_J_per_m2": 5.81, "spacing_between_outer_planes_A": 1.459}, "largest_force_eV_per_A": 0.023, "structure_from_learned_potential": {"cell_A": [[3.17, 0.0, 0.0], [-1.585, 24.704, 0.0], [0.0, 0.0, 31.838]], "symbols": ["W", "S", "S", "W", "S", "S", "W", "S", "S", "W", "S", "S", "W", "S", "S", "W", "S", "S", "W", "S", "S", "W", "S", "S", "W", "S", "S", "Hf", "Hf", "Hf", "Hf", "Hf", "Hf", "Hf", "Hf", "Hf", "Hf", "Hf", "Hf", "Hf", "Hf", "Hf", "Hf", "Hf", "Hf", "Hf", "Hf", "Hf", "Hf", "Hf", "Hf", "Hf", "Hf", "Hf", "Hf", "Hf", "Hf", "Hf", "Hf", "Hf", "Hf", "Hf", "Hf", "Hf", "Hf", "Hf", "Hf", "Hf", "Hf", "Hf", "Hf", "Hf", "Hf", "Hf", "Hf", "Hf", "Hf"], "positions_A": [[0.917, 18.346, 23.235], [0.876, 20.436, 24.394], [0.783, 19.799, 21.351], [2.452, 21.08, 22.715], [2.713, 23.145, 23.959], [2.792, 22.925, 20.886], [1.179, 24.103, 22.428], [1.136, 25.887, 24.079], [1.141, 26.02, 20.915], [2.717, 26.81, 22.537], [2.697, 28.732, 23.99], [2.72, 28.673, 20.898], [1.109, 29.72, 22.46], [1.063, 31.455, 24.057], [1.066, 31.66, 20.724], [2.636, 32.358, 22.522], [2.591, 34.11, 24.243], [2.572, 34.455, 21.25], [0.998, 35.334, 22.888], [1.004, 36.868, 24.676], [0.802, 37.156, 19.952], [2.577, 37.744, 23.169], [2.519, 39.553, 24.736], [2.464, 39.615, 21.608], [0.913, 40.588, 23.236], [0.93, 42.353, 24.838], [0.631, 42.089, 19.861], [-1.071, 19.763, 19.228], [-0.845, 14.916, 19.396], [-0.64, 10.009, 19.196], [-0.418, 4.91, 19.133], [-0.154, -0.375, 19.171], [0.613, 17.293, 17.928], [0.806, 12.42, 17.982], [1.077, 7.417, 18.135], [1.252, 2.371, 18.159], [0.061, 22.162, 17.925], [0.317, 19.763, 16.405], [0.634, 14.822, 16.405], [0.951, 9.882, 16.405], [1.268, 4.941, 16.405], [1.585, 0.0, 16.405], [2.06, 17.293, 15.296], [2.377, 12.352, 15.296], [2.694, 7.411, 15.296], [3.011, 2.47, 15.296], [1.743, 22.234, 15.296], [-1.268, 19.763, 13.526], [-0.951, 14.822, 13.526], [-0.634, 9.882, 13.526], [-0.317, 4.941, 13.526], [0.0, 0.0, 13.526], [0.475, 17.293, 12.516], [0.792, 12.352, 12.516], [1.109, 7.411, 12.516], [1.426, 2.47, 12.516], [0.158, 22.234, 12.516], [0.317, 19.763, 10.734], [0.634, 14.822, 10.734], [0.951, 9.882, 10.734], [1.268, 4.941, 10.734], [1.585, 0.0, 10.734], [-1.109, 17.293, 9.7], [-0.792, 12.352, 9.7], [-0.475, 7.411, 9.7], [-0.158, 2.47, 9.7], [-1.426, 22.234, 9.7], [-1.268, 19.763, 7.96], [-0.951, 14.822, 7.96], [-0.634, 9.882, 7.96], [-0.317, 4.941, 7.96], [0.0, 0.0, 7.96], [0.475, 17.293, 7.0], [0.792, 12.352, 7.0], [1.109, 7.411, 7.0], [1.426, 2.47, 7.0], [0.158, 22.234, 7.0]]}, "structure_after_dft": {"cell_A": [[3.17, 0.0, 0.0], [-1.585, 24.704, 0.0], [0.0, 0.0, 31.838]], "symbols": ["W", "S", "S", "W", "S", "S", "W", "S", "S", "W", "S", "S", "W", "S", "S", "W", "S", "S", "W", "S", "S", "W", "S", "S", "W", "S", "S", "Hf", "Hf", "Hf", "Hf", "Hf", "Hf", "Hf", "Hf", "Hf", "Hf", "Hf", "Hf", "Hf", "Hf", "Hf", "Hf", "Hf", "Hf", "Hf", "Hf", "Hf", "Hf", "Hf", "Hf", "Hf", "Hf", "Hf", "Hf", "Hf", "Hf", "Hf", "Hf", "Hf", "Hf", "Hf", "Hf", "Hf", "Hf", "Hf", "Hf", "Hf", "Hf", "Hf", "Hf", "Hf", "Hf", "Hf", "Hf", "Hf", "Hf"], "positions_A": [[0.87, 18.239, 23.298], [0.861, 20.384, 24.378], [0.781, 19.612, 21.377], [2.432, 20.929, 22.671], [2.735, 23.117, 23.646], [2.886, 22.741, 20.529], [1.205, 24.092, 22.101], [1.118, 25.834, 23.767], [1.143, 26.128, 20.612], [2.699, 26.875, 22.313], [2.66, 28.636, 23.993], [2.68, 28.944, 20.892], [1.076, 29.789, 22.598], [0.997, 31.389, 24.322], [1.065, 32.152, 19.894], [2.577, 32.292, 22.837], [2.549, 34.017, 24.545], [2.566, 34.36, 21.501], [0.969, 35.189, 23.147], [0.905, 36.834, 24.847], [0.831, 37.089, 19.913], [2.484, 37.645, 23.29], [2.448, 39.512, 24.788], [2.434, 39.463, 21.66], [0.849, 40.508, 23.255], [0.874, 42.273, 24.906], [0.658, 42.024, 19.867], [-0.953, 19.764, 19.338], [-0.84, 14.856, 19.426], [-0.631, 9.943, 19.352], [-0.458, 5.049, 19.036], [-0.14, -0.426, 19.025], [0.632, 17.291, 17.944], [0.828, 12.383, 17.968], [1.071, 7.478, 17.941], [1.048, 2.42, 18.494], [0.051, 22.145, 17.876], [0.317, 19.763, 16.389], [0.634, 14.822, 16.389], [0.951, 9.882, 16.389], [1.268, 4.941, 16.389], [1.585, 0.0, 16.389], [2.06, 17.293, 15.292], [2.377, 12.352, 15.292], [2.694, 7.411, 15.292], [3.011, 2.47, 15.292], [1.743, 22.234, 15.292], [-1.268, 19.763, 13.532], [-0.951, 14.822, 13.532], [-0.634, 9.882, 13.532], [-0.317, 4.941, 13.532], [0.0, 0.0, 13.532], [0.475, 17.293, 12.534], [0.792, 12.352, 12.534], [1.109, 7.411, 12.534], [1.426, 2.47, 12.534], [0.158, 22.234, 12.534], [0.317, 19.763, 10.743], [0.634, 14.822, 10.743], [0.951, 9.882, 10.743], [1.268, 4.941, 10.743], [1.585, 0.0, 10.743], [-1.109, 17.293, 9.75], [-0.792, 12.352, 9.75], [-0.475, 7.411, 9.75], [-0.158, 2.47, 9.75], [-1.426, 22.234, 9.75], [-1.268, 19.763, 7.986], [-0.951, 14.822, 7.986], [-0.634, 9.882, 7.986], [-0.317, 4.941, 7.986], [0.0, 0.0, 7.986], [0.475, 17.293, 7.076], [0.792, 12.352, 7.076], [1.109, 7.411, 7.076], [1.426, 2.47, 7.076], [0.158, 22.234, 7.076]]}}], "notes_on_the_results": {"notes": ["in the first cell, the contact's top atoms have rearranged, by up to 0.53 Å over the learned potential's relaxation and DFT's, while the slab's underside was held flat, so the barriers and the step in the vacuum level include any change that this makes in the contact", "in the first cell, the atoms of the sheet's lowest plane lie from 0.64 to 2.43 Å over the contact's top plane, and the barriers are means over places that differ by up to 0.74 eV", "in the second cell, the contact's top atoms have rearranged, by up to 0.55 Å over the learned potential's relaxation and DFT's, while the slab's underside was held flat, so the barriers and the step in the vacuum level include any change that this makes in the contact", "in the second cell, the atoms of the sheet's lowest plane lie from 0.63 to 2.43 Å over the contact's top plane, and the barriers are means over places that differ by up to 0.74 eV", "a bond in the sheet has changed by over 10%, so the barriers only say where the free sheet's edges would lie"]}, "run_times": ["starting structure from the learned potential PET-MAD, 2 runs (67 to 77 atoms): 85 to 87 s each on 16 vCPUs (AMD EPYC, Intel Xeon).", "r²SCAN+rVV10 relaxation in our DFT code, 4 runs (67 to 77 atoms): 1,378 to 5,766 s each on 16 vCPUs (AMD EPYC).", "r²SCAN+rVV10 single point in our DFT code (67 atoms): 300 s on 16 vCPUs (AMD EPYC).", "r²SCAN+rVV10 single points on the whole and its two parts in our DFT code, 2 runs (67 to 77 atoms): 808 to 1,015 s each on 16 vCPUs (AMD EPYC).", "r²SCAN+rVV10 single point in our DFT code (77 atoms): 470 s on 60 vCPUs (Intel Xeon)."]}